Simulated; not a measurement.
{"material": "amorphous Si₆₆C₂₉O₅ at 2.501 g/cm³", "family": "covalent amorphous films", "design": {"base": "Si", "second": "O", "second_percent": 5, "third": "C", "third_percent": 29, "fourth": null, "fourth_percent": 0, "packing": 101}, "nominal_atomic_percent": {"C": 29.0, "O": 5.0, "Si": 66.0}, "method": "One cell of this glass, which learned potentials quenched from the melt and DFT then relaxed. One cell's values scatter about the glass's. Springs hindered gas molecules from forming while it was hot, and O from bonding to C or H. The density is an input. So fast a quench leaves far more dangling bonds than a real film has, and the composition may really crystallise or unmix. VASP then calculated the cells in r²SCAN+rVV10 at one k-point, without spin. A cell counts as relaxed if no force is over 0.15 eV/Å. A learned potential proposes how the ions follow a strain or a field, and directions in which it slides are pinned. That can leave one cell's modulus a fifth too high. The moduli are Voigt's averages, an upper bound. Neighbours are counted within 0.4 Å of the sum of their covalent radii but not across four-membered rings, and their means are over the atoms other than hydrogen. The mean bond length averages each kind of bond's median, and leaves out bonds to hydrogen. The formation energy is from the elements' crystals and molecules, whose runs had their own cutoff and k-meshes, with no correction. The electrons' responses are plain r²SCAN's. The spectrum is of independent electrons on a finer mesh, with the empty bands raised by HSE06's shift. The index is at 633 nm, from ε∞ in a finite field, with that spectrum's dispersion. A defect's absorption can pull a cell's index below √ε∞.", "check_against_measurements": {"summary": "Against measurements on deposited films, at their measured densities, this method's mean error, and its root-mean-square error in a change, were: Young's modulus 15% high and 31% (9 cases, and 4 with no value); index 31% high and 76% (10 cases, and 7 with no value); dielectric constant κ 4% low and 23% (13 cases, and 1 with no value). Over amorphous materials of all sorts, they were 1% high and 2% for 50 bond lengths, and 1% high and 13% for 53 coordination numbers. The index did no better than predicting no change. No formation energy or thermal conductivity was compared.", "properties": {"Young's modulus": {"bar": "missed, with an error in a change of 31%, against a bar of 22% and 143% for predicting no change", "least_change_taken_as_resolved": "37%"}, "dielectric constant κ": {"bar": "missed, with an error in a change of 23%, against a bar of 15% and 40% for predicting no change", "least_change_taken_as_resolved": "27%"}, "mean bond length": {"bar": "missed, with an error in a change of 2.7% among films, against a bar of 2% and 22% for predicting no change", "least_change_taken_as_resolved": "4%"}, "mean coordination number": {"bar": "missed, with an error in a change of 13% (15% among films), against a bar of 10% and 69% for predicting no change", "least_change_taken_as_resolved": "17%"}}, "failed": {"refractive index": "an error in a change of 76%, against a bar of 3.5% and 18% for predicting no change"}}, "atoms_in_the_cell": {"C": 29, "O": 5, "Si": 66}, "density_g_per_cm3": 2.501, "youngs_modulus_gpa": 166.85, "mean_coordination": 3.86, "mean_bond_length_angstrom": 2.072, "formation_energy_ev_per_atom": 0.018, "pressure_gpa": -5.886, "bulk_modulus_gpa": 84.661, "shear_modulus_gpa": 71.21, "hse06_gap_between_levels_at_gamma_ev": 0.196, "failures": ["It gave no response to a field. Its gap in r²SCAN is under 0.25 eV, which is too narrow for a finite field."], "structure_from_the_learned_potential": {"cubic_cell_side_angstrom": 11.485, "positions_angstrom": {"C": [[7.391, 6.707, 9.663], [6.174, 6.727, 1.118], [6.504, 6.713, 4.176], [11.407, 6.441, 6.574], [1.908, 5.556, 4.113], [3.45, 10.495, 9.499], [1.88, 6.545, 9.398], [7.325, 9.34, 8.172], [7.286, 4.069, 2.44], [8.139, 8.695, 2.174], [2.894, 6.126, 6.581], [10.192, 9.044, 7.542], [3.066, 3.746, 8.492], [9.173, 8.914, 10.707], [6.951, 3.856, 5.368], [3.722, 3.412, 5.349], [0.816, 3.588, 6.492], [8.375, 6.548, 6.713], [1.826, 8.875, 7.537], [1.352, 2.693, 3.794], [3.498, 8.093, 0.057], [6.143, 9.385, 10.973], [4.642, 7.834, 8.594], [5.733, 3.802, 2.818], [5.69, 5.114, 7.375], [0.666, 9.111, 10.287], [7.846, 9.19, 5.207], [4.693, 5.419, 10.353], [9.873, 4.187, 4.766]], "O": [[3.525, 5.817, 1.433], [2.204, 4.329, 11.156], [9.461, 7.004, 4.226], [10.337, 6.739, 9.158], [8.512, 1.979, 3.649]], "Si": [[4.421, 8.982, 10.168], [2.764, 3.915, 3.74], [2.971, 6.939, 4.836], [1.985, 2.444, 5.545], [1.176, 0.488, 6.4], [1.674, 7.67, 10.956], [5.918, 1.171, 7.501], [8.057, 7.915, 3.938], [4.525, 2.973, 1.632], [1.676, 10.022, 9.025], [11.167, 3.644, 3.356], [5.429, 3.01, 4.554], [8.235, 3.538, 4.03], [4.931, 7.901, 3.971], [10.473, 3.058, 6.192], [11.084, 11.063, 3.252], [6.82, 3.499, 7.21], [10.404, 0.577, 5.486], [1.25, 9.372, 2.326], [9.988, 10.947, 7.497], [1.271, 5.369, 5.906], [6.034, 9.624, 5.227], [2.872, 7.385, 7.988], [9.495, 10.62, 0.046], [7.682, 3.924, 0.495], [7.664, 6.189, 0.008], [2.531, 10.138, 6.279], [6.775, 5.726, 5.861], [8.058, 0.611, 10.435], [6.317, 5.644, 2.678], [3.886, 8.95, 1.819], [0.346, 0.403, 8.564], [6.068, 0.63, 5.112], [7.748, 11.213, 8.272], [5.585, 9.106, 7.507], [8.886, 10.472, 2.354], [5.988, 11.299, 11.288], [0.233, 8.33, 6.61], [0.288, 5.91, 8.472], [0.546, 1.619, 2.457], [3.899, 4.582, 6.913], [10.49, 8.552, 9.431], [3.715, 0.533, 10.595], [1.114, 3.621, 8.337], [2.956, 5.028, 9.844], [9.243, 7.793, 0.812], [9.8, 6.029, 5.545], [0.129, 2.182, 10.037], [0.784, 5.495, 2.574], [0.176, 7.407, 1.367], [1.538, 8.838, 4.626], [4.233, 10.933, 7.781], [8.986, 3.662, 8.253], [1.49, 1.086, 0.213], [2.509, 4.544, 1.272], [5.644, 6.235, 8.952], [8.712, 6.011, 8.493], [8.258, 0.426, 4.21], [9.195, 2.677, 10.423], [5.411, 3.717, 10.958], [7.496, 8.642, 9.882], [6.345, 8.633, 1.29], [8.427, 8.549, 6.828], [4.504, 6.525, 0.335], [0.387, 10.451, 0.166], [4.311, 2.421, 9.255]]}}, "structure_relaxed_by_dft": {"cubic_cell_side_angstrom": 11.485, "positions_angstrom": {"C": [[7.4, 6.684, 9.645], [6.219, 6.65, 1.103], [6.571, 6.711, 4.16], [11.431, 6.47, 6.541], [1.935, 5.574, 4.083], [3.47, 10.509, 9.517], [1.9, 6.584, 9.411], [7.366, 9.325, 8.129], [7.315, 3.978, 2.451], [8.168, 8.641, 2.11], [2.904, 6.157, 6.576], [10.23, 9.064, 7.503], [3.069, 3.763, 8.494], [9.193, 8.878, 10.666], [6.954, 3.833, 5.379], [3.712, 3.437, 5.355], [0.825, 3.621, 6.486], [8.381, 6.558, 6.688], [1.85, 8.902, 7.54], [1.329, 2.696, 3.793], [3.539, 8.146, 0.109], [6.189, 9.333, 10.956], [4.657, 7.836, 8.592], [5.706, 3.817, 2.852], [5.694, 5.109, 7.378], [0.678, 9.129, 10.315], [7.874, 9.272, 5.133], [4.687, 5.439, 10.384], [9.864, 4.17, 4.752]], "O": [[3.539, 5.855, 1.469], [2.18, 4.382, 11.16], [9.512, 7.042, 4.221], [10.361, 6.731, 9.139], [8.498, 1.811, 3.854]], "Si": [[4.455, 8.982, 10.188], [2.765, 3.92, 3.718], [3.022, 6.953, 4.8], [2.01, 2.478, 5.552], [1.315, 0.515, 6.422], [1.718, 7.713, 11.009], [5.975, 1.154, 7.457], [8.098, 7.918, 3.885], [4.425, 2.868, 1.777], [1.694, 10.031, 9.044], [11.162, 3.669, 3.358], [5.411, 3.028, 4.578], [8.227, 3.44, 4.061], [4.984, 7.892, 3.924], [10.499, 3.066, 6.187], [10.706, 11.231, 3.264], [6.816, 3.483, 7.211], [10.664, 0.629, 5.516], [0.606, 9.438, 2.496], [9.994, 10.977, 7.444], [1.294, 5.393, 5.888], [6.008, 9.581, 5.234], [2.889, 7.412, 7.994], [9.472, 10.607, 11.445], [7.642, 3.846, 0.5], [7.667, 6.114, 11.468], [2.616, 10.148, 6.287], [6.793, 5.719, 5.846], [7.988, 0.557, 10.382], [6.359, 5.592, 2.676], [4.139, 9.177, 1.891], [0.361, 0.412, 8.544], [5.886, 0.59, 5.092], [7.768, 11.206, 8.216], [5.613, 9.092, 7.512], [8.61, 10.499, 2.164], [6.015, 11.231, 0.093], [0.285, 8.365, 6.562], [0.32, 5.945, 8.45], [0.489, 1.652, 2.454], [3.903, 4.606, 6.912], [10.519, 8.551, 9.409], [3.748, 0.532, 10.657], [1.122, 3.643, 8.343], [2.953, 5.06, 9.846], [9.254, 7.727, 0.755], [9.817, 6.043, 5.529], [0.141, 2.188, 10.038], [0.797, 5.482, 2.567], [0.102, 7.365, 1.389], [1.656, 8.884, 4.559], [4.288, 10.933, 7.818], [8.983, 3.657, 8.24], [1.494, 1.089, 0.246], [2.567, 4.556, 1.267], [5.644, 6.228, 8.96], [8.705, 6.008, 8.468], [7.939, 0.245, 4.053], [9.156, 2.601, 10.38], [5.322, 3.722, 11.029], [7.515, 8.629, 9.839], [6.378, 8.552, 1.265], [8.47, 8.568, 6.781], [4.522, 6.565, 0.368], [0.373, 10.455, 0.226], [4.283, 2.428, 9.339]]}}, "run_times": ["melt and quenches on learned NEPs in LAMMPS, and an anneal on PET-MAD-S 1.6, 6 runs (100 atoms): 5,786 to 7,312 s each on 4 vCPUs (AMD EPYC).", "r²SCAN+rVV10 relaxation in VASP, 6 runs (100 atoms): 434 to 1,703 s each on 16 vCPUs (AMD EPYC, Intel Xeon).", "r²SCAN response to a field in VASP, with no result, 2 runs: 58 to 89 s each on 16 vCPUs (AMD EPYC).", "r²SCAN+rVV10 elastic constants in VASP, 6 runs (100 atoms): 868 to 1,267 s each on 16 vCPUs (AMD EPYC).", "HSE06 levels in VASP, 4 runs (100 atoms): 110 to 662 s each on 16 vCPUs (AMD EPYC).", "r²SCAN optical spectrum in VASP, 4 runs (100 atoms): 421 to 602 s each on 16 vCPUs (AMD EPYC, Intel Xeon).", "r²SCAN response to a field in VASP, 2 runs (100 atoms): 1,291 to 2,496 s each on 16 vCPUs (AMD EPYC).", "r²SCAN+rVV10 force constants in VASP, 2 runs (100 atoms): 551 to 700 s each on 16 vCPUs (AMD EPYC)."]}